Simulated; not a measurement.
{"formula": "LaYAuSi3", "space_group": "Fmmm", "property": "Bader charges", "method": {"name": "r²SCAN, with Bader's analysis of the density", "program": "our DFT code", "known_error": "In our tests on over 100 crystals, our DFT code's and VASP's mean charges of an element differed by 0.01 e in the median, and by about 0.3 e at most, in perchlorates, where our DFT code's match a calculation with all the electrons."}, "notes": ["A Bader charge is not an oxidation state: in a salt it's usually smaller, and in an alloy it also counts how the atoms share the space.", "Our own script averages the atoms' charges, and gives any maximum of the density on a bond between two like atoms of a non-metal or metalloid to those atoms.", "Electrons between the atoms, as in an electride, count as an atom's unless the density has a maximum there.", "The values leave out spin–orbit coupling."], "structure": {"cell": {"a": 8.207, "b": 8.654, "c": 14.314}, "sites": [["La", "8h", 0, 0.2445, 0], ["Y", "8f", 0.25, 0.25, 0.25], ["Au", "8i", 0, 0, 0.33], ["Si", "8i", 0, 0, 0.1642], ["Si", "16n", 0.2477, 0, 0.0831]], "relaxed_in": "r²SCAN", "starting_structure": "a calculated one from the Open Quantum Materials Database"}, "values": {"mean_charges_e": {"La": 1.44, "Y": 1.74, "Au": -1.77, "Si": -0.47}, "mean_basin_volumes_Å3": {"La": 21.8, "Y": 16.5, "Au": 28.0, "Si": 20.3}}, "ground_state": {"method": "r²SCAN", "program": "our DFT code", "energy_above_hull_meV_per_atom": 8, "magnetic_order": "none"}, "run_times": {"this_property": ["Our DFT code, r²SCAN single point with Bader charges (12 atoms, 360 k-points): 9 s on 16 vCPUs (AMD EPYC)."]}}